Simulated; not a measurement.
{"formula": "PbAlPuO6", "space_group": "P-31c", "property": "band gap", "method": {"name": "HSE06, without phonons or spin–orbit coupling", "program": "dft", "known_error": "We have no test on such magnets, and in our tests on four magnetic dioxides of actinides HSE06 missed the measured gap by 0.3 eV on average."}, "notes": ["Whether the gap is direct is judged in the zone of the magnetic cell, which is twice as large as the crystal's primitive cell and folds its bands.", "Spin–orbit coupling, which is left out, may narrow this gap.", "In our tests on 186 insulators with lead, it took 0.3 eV off the gap in the median, and up to 1.4.", "HSE06 with spin–orbit coupling isn't set up here for magnets.", "The remaining notes are on the crystal's structure and ground state.", "A partly filled 5f shell has several states in r²SCAN, and a calculation can end in one that is up to 0.1 eV per atom above the lowest, with another gap and another ranking of the magnetic orders.", "r²SCAN puts the filled 5f levels of plutonium too high and the empty ones too low, so the real gap may be much wider than r²SCAN's, as it was by 1.5 to 2 eV in our tests of three dioxides.", "The ground state's band edges weren't searched for again with spin–orbit coupling, so its gap with that may be too wide. The ground state's two gaps alone don't show whether spin–orbit coupling has inverted the bands.", "r²SCAN can choose the wrong magnetic order, or give one to a crystal that really has none."], "caution": "The crystal's structure or ground state is in some doubt; see the notes after the results.", "structure": {"cell": {"a": 5.207, "c": 10.811}, "sites": [["Pb", "2b", 0, 0, 0], ["Al", "2c", "1/3", "2/3", 0.25], ["Pu", "2d", "2/3", "1/3", 0.25], ["O", "12i", 0.0121, 0.377, 0.1512]], "relaxed_in": "r²SCAN", "starting_structure": "a calculated one from the Alexandria database"}, "values": {"band_gap_eV": 2.16, "gap_type": "indirect, but nearly direct", "least_direct_gap_eV": 2.19, "band_gap_with_spin_orbit_eV": null}, "ground_state": {"method": "r²SCAN", "program": "dft", "energy_above_hull_meV_per_atom": 130, "band_gap_eV": 1.25, "band_gap_with_spin_orbit_eV": 0.97, "magnetic_order": "antiferromagnetic"}, "notes_on_the_results": {"notes": ["The remaining notes are on the crystal's structure and ground state.", "The ground state's moments on plutonium are the spins alone, without the orbital moments that spin–orbit coupling brings. The real moments on plutonium, and their order, may be quite different, or they may vanish."]}, "run_times": {"this_property": ["HSE06 single point with band energies (36 atoms, 16 k-points, bands at 6 k-points, spin-polarised): 13 min on 16 vCPUs (AMD EPYC).", "HSE06 single point with band energies (36 atoms, 16 k-points, bands at 6 k-points, spin-polarised): 5.0 min on 32 vCPUs (AMD EPYC).", "PBEsol+U single point, 2 runs (36 atoms, 6 k-points, spin-polarised): 14 to 19 s each on 4 vCPUs (AMD EPYC).", "PBEsol+U search for the lowest filling of the orbitals (36 atoms, 6 k-points, spin-polarised, light settings): 12 s on 4 vCPUs (AMD EPYC).", "Together these used 6.3 vCPU-hours."]}}